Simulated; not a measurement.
{"formula": "Ba2SiTe2S2", "space_group": "P2_1/m", "property": "surface energy and band edges", "of": {"face": "(0 0 1)", "termination": "Ba, with Te at 0.45 Å beneath it as cut"}, "method": {"name": "r²SCAN+rVV10 on a slab, with HSE06 for the band edges that are marked so", "program": "dft", "known_error": "In our tests on ten faces, ionisation energies were on average 0.4 eV off in HSE06 and 0.8 in r²SCAN, and up to 1.1 and 1.7 too low (MgO), and seven faces' affinities 0.3 and 0.4 eV off on average, and up to 0.9 and 1.2; the surface energy is untested."}, "notes": ["The cut breaks 7.9 Ba–S (3.25 Å) and 4.0 Ba–Te (3.56 Å) bonds per nm², for the two new faces together.", "The slab is bare and stoichiometric. A learned potential (PET-OMat) chose its cut and starting positions, from which r²SCAN+rVV10 relaxed it, with its middle held. A reconstruction may have been missed.", "The remaining notes are on the crystal's structure and ground state.", "The gap in r²SCAN+rVV10 is typically 20 to 30% too narrow, by our tests.", "With spin–orbit coupling a gap in r²SCAN+rVV10 is usually too narrow, so it needn't be nearer the real one than the gap without."], "values": {"surface_energy_J_per_m2": 0.48, "ionisation_energy_eV": 3.82, "electron_affinity_eV": 1.97, "ionisation_energy_hse06_eV": 4.05, "electron_affinity_hse06_eV": 1.76, "gap_at_face_eV": 1.85, "tensile_surface_stress_averaged_over_directions_N_per_m": 0.3, "outer_atoms_move_out_from_slab_middle_A": {"Ba": -0.36}}, "structure": {"cell": {"a": 7.223, "b": 6.99, "c": 9.173, "beta": 108.55}, "sites": [["Ba", "2e", 0.2069, 0.25, 0.0474], ["Ba", "2e", 0.2251, 0.25, 0.5578], ["Si", "2e", 0.7971, 0.25, 0.2035], ["Te", "2e", 0.6079, 0.25, 0.3906], ["Te", "2e", 0.6268, 0.25, 0.9188], ["S", "4f", 0.0148, 0.5082, 0.7459]], "relaxed_in": "r²SCAN+rVV10", "starting_structure": "a calculated one from the Open Quantum Materials Database", "slab": {"atoms": 42, "thickness_A": 26.1, "surface_cell": {"a": 6.99, "b": 7.22, "gamma": 90.0}}}, "ground_state": {"method": "r²SCAN+rVV10", "program": "dft", "energy_above_hull_meV_per_atom": 0, "magnetic_order": "none"}, "notes_on_the_results": {"notes": ["The values leave out spin–orbit coupling, which takes the crystal's gap from 1.85 to 1.74 eV, and can move both band edges."]}, "run_times": {"this_property": ["The learned potential PET-OMat, first guess at the structure, which DFT may not use (14 atoms): 14 s on 4 vCPUs (AMD EPYC).", "The learned potential PET-OMat, screening and relaxations of candidate slabs, 3 runs (at most 128 atoms): from 57 s (1 face) to 3.3 min (13 faces) on 16 vCPUs (AMD EPYC), summing to 5.2 min.", "r²SCAN+rVV10 relaxation in a fixed cell, 3 runs (cell with vacuum): from 49 s (28 atoms, 9 k-points, 5 steps) to 1.9 min (42 atoms, 6 k-points, 5 steps) on 4 vCPUs (Intel Xeon), summing to 3.8 min.", "r²SCAN+rVV10 relaxation in a fixed cell, 3 runs (cell with vacuum): from 61 s (42 atoms, 9 k-points, 4 steps) to 2.5 min (112 atoms, 3 k-points, 5 steps) on 16 vCPUs (Intel Xeon), summing to 5.4 min.", "r²SCAN+rVV10 single point, 6 runs: from 25 s (28 atoms, 9 k-points, cell with vacuum) to 70 s (42 atoms, 9 k-points, cell with vacuum) on 4 vCPUs, summing to 4.1 min.", "r²SCAN+rVV10 single point, 4 runs (cell with vacuum): from 22 s (42 atoms, 9 k-points) to 1.8 min (112 atoms, 3 k-points) on 16 vCPUs (Intel Xeon), summing to 3.6 min.", "r²SCAN+rVV10 single point, 2 runs (14 atoms): 7 s (36 k-points) and 10 s (3×3×3 k-mesh) on 4 vCPUs.", "r²SCAN+rVV10 single point with band energies, 3 runs (cell with vacuum): from 55 s (42 atoms, 9 k-points, bands at 16 k-points) to 7.2 min (112 atoms, 3 k-points, bands at 10 k-points) on 16 vCPUs (Intel Xeon), summing to 9.1 min.", "r²SCAN+rVV10 single point with band energies, 2 runs (14 atoms, bands at 1 k-point): 7 s (24 k-points) and 8 s (3×3×3 k-mesh) on 4 vCPUs.", "HSE06 single point, 4 runs: from 26 s (28 atoms, 4 k-points, cell with vacuum) to 6.0 min (70 atoms, 2 k-points, cell with vacuum) on 16 vCPUs, summing to 7.8 min.", "Together these used 8.9 vCPU-hours.", "These runs were for 3 cuts of its faces together."]}}